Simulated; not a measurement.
{"formula": "CoP2", "space_group": "P2_1/c", "property": "phonon spectrum", "method": {"name": "harmonic phonons by finite displacements in r²SCAN", "program": "The DFT code for the forces and phonopy 4.13 for the interpolation, with our own scripts for the force constants and sums", "known_error": "In our tests of r²SCAN on insulators without moments, the highest optical frequency at Γ, without any longitudinal shift, was typically 1.3% from the measured one (91 crystals) and the entropy at 298 K 1.2% (62), with nine in ten within about 6 and 4%, but one soft polar mode was 30% too low."}, "notes": ["The force constants are from frozen waves at 8 distinct wavevectors, on a superlattice that is at least 11 Å across.", "The LO–TO splitting is from Born charges and ε∞ found by perturbation theory with r²SCAN.", "The sums over the modes are given whether or not the crystal survives to each temperature, and leave out anharmonicity and thermal expansion.", "An instability between the calculated wavevectors could be missed, as could a weak one to a uniform strain.", "The Debye temperature is that of a Debye spectrum with the same mean frequency, and can lie far from the usual one, which rests on the sound waves.", "The dispersion's lines are in the reciprocal axes of the conventional cell, and run from Γ up to the wave that doubles the primitive cell. A point with * is interpolated, which is least sure for the lowest branches, and can make a real mode imaginary. At ζ = 0 the longitudinal modes have their shift for that direction.", "Wavevectors q are in the reciprocal axes of the conventional cell."], "caution": "The crystal's structure or ground state is in some doubt; see the notes after the results.", "values": {"has_imaginary_modes": false, "highest_frequency_cm-1": 503, "optical_frequencies_at_gamma_cm-1": [167, 170, 215, 219, 224, 236, 281, 295, 296, 298, 298, 309, 317, 326, 327, 330, 347, 353, 357, 360, 362, 375, 378, 386, 389, 423, 439, 442, 458, 468, 470, 477, 496], "frequencies_at_zone_boundary_cm-1": {"q = (1/2, 0, 0)": [95, 137, 143, 150, 224, 246, 252, 255, 256, 264, 271, 272, 286, 287, 291, 301, 320, 326, 333, 339, 347, 357, 364, 368, 383, 385, 402, 403, 432, 441, 451, 463, 465, 478, 482, 491], "q = (0, 0, 1/2)": [120, 120, 148, 148, 236, 236, 250, 250, 261, 261, 272, 272, 283, 283, 299, 299, 328, 328, 334, 334, 356, 356, 367, 367, 377, 377, 402, 402, 438, 438, 461, 461, 468, 468, 483, 483], "q = (0, 1/2, 0)": [136, 136, 160, 160, 221, 221, 235, 235, 246, 246, 273, 273, 282, 282, 297, 297, 319, 319, 332, 332, 354, 354, 367, 367, 384, 384, 396, 396, 433, 433, 462, 462, 481, 481, 486, 486], "q = (1/2, 0, 1/2)": [177, 177, 190, 190, 209, 209, 245, 245, 274, 274, 278, 278, 283, 283, 295, 295, 304, 304, 332, 332, 344, 344, 350, 350, 378, 378, 392, 392, 438, 438, 452, 452, 477, 477, 495, 495], "q = (0, 1/2, 1/2)": [179, 179, 202, 202, 213, 213, 230, 230, 262, 262, 268, 268, 294, 294, 297, 297, 321, 321, 324, 324, 356, 356, 367, 367, 384, 384, 395, 395, 440, 440, 444, 444, 483, 483, 486, 486], "q = (1/2, 1/2, 0)": [183, 183, 206, 206, 212, 212, 227, 227, 262, 262, 268, 268, 284, 284, 301, 301, 314, 314, 330, 330, 354, 354, 369, 369, 387, 387, 394, 394, 434, 434, 448, 448, 484, 484, 488, 488], "q = (1/2, 1/2, 1/2)": [183, 183, 198, 198, 241, 241, 246, 246, 257, 257, 270, 270, 290, 290, 293, 293, 323, 323, 324, 324, 344, 344, 360, 360, 368, 368, 388, 388, 437, 437, 438, 438, 481, 481, 503, 503]}, "dispersion_cm-1": {"(ζ, 0, 0)": {"ζ = 0": [0, 0, 0, 167, 170, 215, 219, 224, 236, 281, 295, 297, 298, 298, 309, 317, 327, 327, 330, 350, 353, 360, 362, 373, 378, 386, 389, 417, 423, 439, 444, 458, 470, 477, 478, 496], "ζ = 1/4*": [60, 79, 133, 165, 177, 218, 228, 237, 246, 280, 290, 293, 294, 295, 301, 316, 320, 322, 328, 346, 350, 360, 362, 366, 385, 387, 393, 411, 427, 443, 443, 462, 469, 478, 478, 494], "ζ = 1/2": [95, 137, 143, 150, 224, 246, 252, 255, 256, 264, 271, 272, 286, 287, 291, 301, 320, 326, 333, 339, 347, 357, 364, 368, 383, 385, 402, 403, 432, 441, 451, 463, 465, 478, 482, 491]}, "(0, ζ, 0)": {"ζ = 0": [0, 0, 0, 167, 170, 215, 219, 224, 239, 281, 295, 296, 298, 299, 309, 319, 326, 327, 330, 347, 357, 360, 362, 364, 375, 378, 386, 405, 423, 442, 451, 458, 468, 477, 482, 496], "ζ = 1/4*": [69, 88, 132, 187, 190, 196, 219, 230, 234, 274, 287, 289, 292, 297, 305, 312, 318, 323, 324, 343, 357, 357, 362, 363, 379, 383, 388, 402, 426, 439, 455, 469, 472, 475, 482, 494], "ζ = 1/2": [136, 136, 160, 160, 221, 221, 235, 235, 246, 246, 273, 273, 282, 282, 297, 297, 319, 319, 332, 332, 354, 354, 367, 367, 384, 384, 396, 396, 433, 433, 462, 462, 481, 481, 486, 486]}, "(0, 0, ζ)": {"ζ = 0": [0, 0, 0, 167, 170, 215, 219, 224, 236, 281, 295, 296, 298, 298, 309, 317, 327, 330, 330, 352, 353, 360, 362, 373, 378, 386, 389, 409, 423, 439, 453, 458, 470, 477, 477, 496], "ζ = 1/4*": [67, 81, 138, 155, 183, 222, 222, 237, 248, 281, 287, 289, 290, 300, 306, 308, 321, 329, 333, 345, 349, 361, 362, 376, 377, 378, 400, 405, 428, 441, 456, 463, 468, 471, 477, 492], "ζ = 1/2": [120, 120, 148, 148, 236, 236, 250, 250, 261, 261, 272, 272, 283, 283, 299, 299, 328, 328, 334, 334, 356, 356, 367, 367, 377, 377, 402, 402, 438, 438, 461, 461, 468, 468, 483, 483]}}, "density_of_states": {"bin_width_cm-1": 40, "percent_of_modes": [0, 0, 1, 3, 6, 9, 12, 17, 13, 14, 6, 11, 7]}, "mean_frequency_cm-1": 327, "mean_frequency_by_element_cm-1": {"Co": 288, "P": 347}, "debye_temperature_of_the_mean_frequency_K": 628, "widest_gap_cm-1": 0, "zero_point_energy_meV_per_atom": 60.9, "vibrational_free_energy_meV_per_atom": {"50 K": 61, "100 K": 60, "200 K": 54, "298 K": 40, "600 K": -42, "1000 K": -206}, "vibrational_entropy_J_per_K_mol_atoms": {"50 K": 0.3, "100 K": 2.5, "200 K": 10.2, "298 K": 17.5, "600 K": 33.0, "1000 K": 45.3}, "isochoric_heat_capacity_J_per_K_mol_atoms": {"50 K": 1.0, "100 K": 6.4, "200 K": 16.0, "298 K": 20.1, "600 K": 23.6, "1000 K": 24.4}, "isochoric_specific_heat_at_298_K_J_per_g_K": 0.5, "mean_on_site_force_constant_N_per_m": {"Co": 314, "P": 238}, "rms_displacement_along_one_axis_at_298_K_Å": {"Co": 0.05, "P": 0.058}, "rms_displacement_along_one_axis_at_0_K_Å": {"Co": 0.033, "P": 0.042}, "rms_displacement_by_axis_at_298_K_Å": {"Co": {"a": 0.051, "b": 0.049, "c": 0.05}, "P": {"a": 0.059, "b": 0.056, "c": 0.058}}}, "structure": {"cell": {"a": 5.519, "b": 5.523, "c": 5.586, "beta": 114.34}, "sites": [["Co", "4e", 0.2279, 0.0019, 0.2123], ["P", "4e", 0.1607, 0.1279, 0.8187], ["P", "4e", 0.3424, 0.6262, 0.1327]], "relaxed_in": "r²SCAN", "starting_structure": "a measured one from the Crystallography Open Database"}, "ground_state": {"method": "r²SCAN", "program": "dft", "energy_above_hull_meV_per_atom": 0, "magnetic_order": "none"}, "notes_on_the_results": {"notes": ["The optical frequencies at Γ are without the shift of the longitudinal modes, which takes none above the highest.", "The zone's boundary is listed only where a wave doubles the cell. The softest mode there has 53% of its kinetic energy on P and 47% on Co, and moves the atoms mostly along c. P moves furthest.", "The spectrum has no gap wider than 6 cm⁻¹.", "The remaining notes are on the crystal's structure and ground state.", "Learned potentials relaxed some other structures of this formula and put them higher, and DFT didn't calculate them, so one may still be lower.", "At its size, the gap in r²SCAN is typically 20 to 40% too narrow, by our tests, and can be under half the real one."]}, "run_times": {"this_property": ["r²SCAN single point, 82 runs: from 10 s (12 atoms, 384 k-points) to 61 s (24 atoms, 192 k-points) on 16 vCPUs (AMD EPYC), summing to 47 min.", "r²SCAN DFPT permittivity and Born charges with their ground state (12 atoms, 252 k-points, further k-points of its own for the field's response): 63 s on 16 vCPUs (Intel Xeon).", "phonopy, phonon spectrum and thermal properties from given force constants (12 atoms): 3 s on 4 vCPUs (AMD EPYC).", "phonopy, phonon density of states from given force constants (12 atoms): 2 s on 4 vCPUs (AMD EPYC).", "phonopy, phonon dispersion from given force constants (12 atoms): 1 s on 4 vCPUs (AMD EPYC).", "Together these used 13 vCPU-hours."]}}